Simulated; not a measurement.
{"formula": "NiGeAsO6", "space_group": "P-31c", "property": "a calculation that gave no result", "of": {"calculation": "a search for hops in a learned potential", "settings": {"ion": "O", "by": "interstitial"}}, "method": {"name": "a search for hops in a learned potential, for the crystal as relaxed in r²SCAN+U (U = 2.4 eV on Ni)", "program": "UPET 0.3.1, and the DFT code"}, "notes": ["The remaining notes are on the crystal's structure and ground state.", "r²SCAN+U can choose the wrong magnetic order, or give one to a crystal that really has none."], "caution": "The crystal's structure or ground state is in some doubt; see the notes after the results.", "structure": {"cell": {"a": 4.842, "c": 8.59}, "sites": [["Ni", "2b", 0, 0, 0], ["Ge", "2c", "1/3", "2/3", 0.25], ["As", "2d", "2/3", "1/3", 0.25], ["O", "12i", 0.0086, 0.3585, 0.6338]], "relaxed_in": "r²SCAN+U (U = 2.4 eV on Ni)", "starting_structure": "a calculated one from the Alexandria database"}, "ground_state": {"method": "r²SCAN+U", "program": "dft", "energy_above_hull_meV_per_atom": 121, "magnetic_order": "ferromagnetic"}, "notes_on_the_results": {"notes": ["No barrier is given for interstitial O, since the search in the learned potential failed to reach the saddle of a hop that may decide the barrier. So DFT had no sound path to calculate. The search ran in the learned potential PET-OMat, in a supercell of 72 atoms that repeats every 8.6 Å, with the crystal's lattice held. The interstitial and its saddles were then relaxed again in a cell of 216 atoms (12.9 Å), whose energies are given. The interstitial can rest in several forms. Form A is at (0.14, 0.56, 0.03), with 1 O at 1.31 Å. Form B, which is 0.33 eV higher, is at (0.51, 0.15, 0.07), with 1 As at 1.99 Å and 1 O at 1.31 Å. Form C, which is 0.59 eV higher, is at (0.00, 0.16, 0.14), with 1 Ni at 1.80 Å and 1 O at 1.32 Å. Form D, which is 0.63 eV higher, is at (0.36, 0.05, 0.02), with 1 Ni at 1.90 Å and 1 O at 1.30 Å. Energies are counted from the interstitial's lowest form. The interstitial's lowest hops are one from form B to form C, in which 2 atoms move together, by 0.94 and 0.90 Å, with its saddle at 0.64 eV; one from form C to form D, in which 2 atoms move together, by 0.99 and 0.94 Å, at 0.64 eV; one from form A to form C, in which 2 atoms move together, by 1.25 and 0.94 Å, at 0.65 eV; one from form A to form B, in which 2 atoms move together, by 1.25 and 0.90 Å, at 0.67 eV; one from form C to form D, in which 2 atoms move together, by 2.44 and 0.99 Å, at 0.88 eV. Of 40 candidate hops, 11 were followed to a saddle. As the potential relaxes them, without DFT, the hops that it followed to a saddle cross the crystal in the ab plane at 1.40 eV, which is at best an upper limit. That figure doesn't count as a value. Halfway along, and roughly relaxed by the potential in the smaller cell, 2 hops whose saddles weren't reached lie at 0.60 eV and 0.83 eV. The search broke down there, so that is no result. Every barrier, place, length and energy here, but the perfect crystal's, comes from structures that the learned potential relaxed and DFT didn't. Fixed settings of the search for hops, unless a run says otherwise: BFGS relaxes the defect's forms to 0.015 eV/Å or for 150 steps, whichever comes first. Each hop is first relaxed halfway along, in up to 5 of the roomiest ways past the atoms in between. Only hops that may bear on a barrier, and a few more, get a band, by one of those ways. Another way gets one only if its middle lies below that band's top, so a lower way can be missed. A band starts with 5 to 9 images between its ends, and has springs of 1 eV/Å² and the improved tangent. FIRE moves it to 0.3 eV/Å or for 25 steps, and then, with its top image climbing and looser limits for the others, to 0.04 eV/Å or for 80 steps. A band that passes a resting place is split there. A top image that hasn't settled is then moved on its own, by BFGS. A hop is given up if its ends relax to other places, if over 0.12 eV/Å is left on its top image, or if an atom jumps over 2.2 Å between images. In a larger cell BFGS relaxes each form and saddle to 0.01 eV/Å or for 110 steps, with a saddle kept from moving along its unstable mode, or along its band if none is found. It counts as lost there if its fastest atom's distance to one of its 4 nearest neighbours changes by over 0.3 Å. Any band still running 120 minutes into the search is stopped, and so is any relaxation at 180 minutes. Fixed settings of the denser bands in PET-OMat: up to 12 hops that still have no saddle, and may decide the easiest path or the barrier that was asked for, get such bands from two starts, and keep the lower. Those have 7 to 35 images between their ends, whatever number the run has set, and springs of 5 eV/Å². FIRE moves them whole for up to 250 steps, and only then do their top images climb, by BFGS. They are given up 220 minutes into the search, and in this potential the search's other two limits on time are 180 minutes longer than usual. Within one search, any second potential only recalculates the energies, with no atom moved, and its figures aren't given here.", "The remaining notes are on the crystal's structure and ground state.", "The Ni ions lie on a symmetry axis and, by a rough count from the net moment, may have their d level partly filled. Uniform strains that split it led to no clearly lower state, but no run started from a Jahn–Teller distortion that alternates from ion to ion. So r²SCAN+U could have missed a gap that needs such a distortion, or an order of the orbitals or charges.", "The crystal comes out as a metal with its U, which suits insulators: a U favours moments, and an order of charges or orbitals that would open a gap can be missed."]}, "run_times": {"this_calculation": ["The learned potential PET-OMat, relaxations and nudged elastic bands for an interstitial's hops, then single points of the smaller cell in MACE-MPA-0 (73 atoms, at least 11 paths, minima and saddles relaxed again with 217 atoms): 3.6 h on 16 vCPUs (AMD EPYC)."]}}